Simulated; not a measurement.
{"formula": "Rb3Ce3NpS8", "space_group": "R-3m", "property": "Mössbauer parameters", "of": {"nucleus": "237Np"}, "method": {"name": "r²SCAN+rVV10", "program": "dft", "known_error": "In our tests its isomer shifts missed 6 measured ones by 6 mm/s on average, of a range of 92."}, "notes": ["The parameters are for atoms at rest. They are calculated with harder PAW data than usual. Velocities are for the γ ray of 59.54 keV. The coupling is eQVzz, for the ground level's tabulated quadrupole moment Q of +3886 mb (Stone, IAEA, INDC(NDS)-0833, 2021).", "The isomer shift is against NpAl₂, from the density at the nucleus by a straight line that is fitted to the measured shifts of 6 sites. So few sites, of which only one is in a metal, make the known error itself unsure. The one of Np(VI) was missed by 16 mm/s when it was left out of the fit. We haven't compared this nucleus's calculated couplings with measured ones.", "Spin–orbit coupling is left out, which can move the gradients at and beside Ce and Np. In our tests it moved some heavy elements' by next to nothing, and Bi's in Bi₂Se₃ by over half.", "The gradients are those of the magnetic state, whose order, uneven filling of the orbitals or slight distortion can give a site a gradient or an asymmetry that the structure's symmetry forbids.", "The remaining notes are on the crystal's structure and ground state.", "r²SCAN leaves the 4f electron of trivalent Ce at the Fermi level, which can make an insulator a metal. A partly filled 4f shell has several states in r²SCAN, and a calculation can end in one that is up to 0.1 eV per atom above the lowest.", "A partly filled 5f shell has several states in r²SCAN, and a calculation can end in one that is up to 0.1 eV per atom above the lowest, with another gap and another ranking of the magnetic orders.", "The ground state's moments on neptunium are the spins alone, without the orbital moments that spin–orbit coupling brings. The real moments on neptunium, and their order, may be quite different, or they may vanish.", "r²SCAN puts the filled 5f levels of neptunium too high and the empty ones too low, so the real gap may be much wider than r²SCAN's.", "The ground state's two gaps alone don't show whether spin–orbit coupling has inverted the bands.", "r²SCAN+rVV10 can choose the wrong magnetic order, or give one to a crystal that really has none."], "structure": {"cell": {"a": 8.361, "c": 23.046}, "sites": [["Rb", "9d", 0.5, 0, 0.5], ["Ce", "9e", 0.5, 0, 0], ["Np", "3a", 0, 0, 0], ["S", "6c", 0, 0, 0.2674], ["S", "18h", 0.1593, 0.8407, 0.0632]], "relaxed_in": "r²SCAN+rVV10", "starting_structure": "a calculated one from the Alexandria database"}, "values": {"sites": {"Np": {"isomer_shift_mm_per_s": 0, "quadrupole_coupling_mm_per_s": null}}}, "ground_state": {"method": "r²SCAN+rVV10", "program": "dft", "energy_above_hull_meV_per_atom": 18, "magnetic_order": "ferromagnetic", "kind_of_order_is_decided_in_this_method": false}, "notes_on_the_results": {"notes": ["At Np the calculation gives a quadrupole coupling eQVzz of +29.38 mm/s, from Vzz = +15.0 along c and η = 0.09, with Vzz in 10²¹ V/m².", "No quadrupole coupling is given as a value, since the f shell may be partly filled, and this calculation can't be relied on for which of its orbitals are filled.", "No hyperfine field is given, since at Np it usually comes mostly from the 5f electrons' orbital moment, which needs spin–orbit coupling."]}, "run_times": {"this_property": ["r²SCAN+rVV10 single point with electric field gradients (15 atoms, 256 k-points, spin-polarised, 800 eV cutoff): 9.8 min on 16 vCPUs (AMD EPYC)."]}}